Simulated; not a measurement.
{"formula": "LiRaB3S6", "space_group": "Cc", "property": "relaxed structure and formation energy", "method": {"name": "r²SCAN", "program": "dft", "known_error": "On compounds other than oxides and halides in our tests, it missed measured formation enthalpies by 0.06 eV per atom and volumes by 1.6% on average."}, "notes": ["The values with spin–orbit coupling rest on a further run, with no atom moved. All the others leave it out.", "The hull is built from a list of measured and predicted phases of these elements, in the same method. Most of those were relaxed by a learned potential and then loosely by DFT, which in a few left the potential's cell as it was.", "A label such as B1 counts that element's sites, in the structure's order.", "Our list of phases has no other structure of this formula, so none was compared.", "Nearly all the compounds of Ra from which the hull is built are copies of like elements' compounds, so a missing competing phase is likelier than usual.", "Radium has no stable isotope, so this crystal is radioactive.", "The gap in r²SCAN is typically 20 to 30% too narrow, by our tests."], "values": {"formation_energy_eV_per_atom": -1.051, "energy_above_hull_meV_per_atom": 5, "cohesive_energy_eV_per_atom": 4.63, "band_gap_eV": 3.15, "gap_is_direct": false, "least_direct_gap_eV": 3.24, "density_g_per_cm3": 2.96, "volume_Å3_per_atom": 23.36, "magnetic_order": "none", "formation_energy_with_spin_orbit_eV_per_atom": -1.05, "band_gap_with_spin_orbit_eV": 3.12, "least_direct_gap_with_spin_orbit_eV": 3.23, "dimensions_of_bonding": 3, "is_polar": true, "nearest_neighbours_Å": {"B–S": 1.78, "Li–S": 2.45, "Ra–S": 3.27}, "neighbours": {"Li": "4 S at 2.45 to 2.61 Å [LiS₄ tetrahedron, angles 100 to 116°]", "Ra": "9 S at 3.27 to 3.60 Å", "B1, B2 and B3": "3 S at 1.78 to 1.83 Å", "S1 and S5": "1 B at 1.78 to 1.79 Å, 1 Li at 2.45 to 2.52 Å and 2 Ra at 3.27 to 3.38 Å", "S2": "1 B at 1.78 Å, 2 Li at 2.51 and 2.61 Å and 1 Ra at 3.30 Å", "S3": "2 B at 1.83 Å (115° apart) and 2 Ra at 3.45 and 3.60 Å", "S4 and S6": "2 B at 1.82 Å (113 to 115° apart) and 1 Ra at 3.47 to 3.53 Å"}, "shortest_distances_of_other_pairs_Å": {"Ra–B": 3.55}, "lowest_mixture_of_other_formulas": [{"formula": "RaB2S4", "space_group": "Cc", "share_of_atoms": 0.53, "formation_energy_eV_per_atom": -1.132, "structure_is_by_analogy": true}, {"formula": "Li5B7S13", "space_group": "Cc", "share_of_atoms": 0.379, "formation_energy_eV_per_atom": -0.849, "structure_is_from": "the Materials Project"}, {"formula": "LiRaBS3", "space_group": "P2_1/c", "share_of_atoms": 0.091, "formation_energy_eV_per_atom": -1.468, "structure_is_by_analogy": true}], "energy_above_that_mixture_meV_per_atom": 5}, "structure": {"cell": {"a": 15.333, "b": 8.961, "c": 8.469, "beta": 117.97}, "sites": [["Li", "4a", 0, 0.0974, 0], ["Ra", "4a", 0.1557, 0.3789, 0.4539], ["B", "4a", 0.1956, 0.043, 0.8788], ["B", "4a", 0.3285, 0.3116, 0.9084], ["B", "4a", 0.4136, 0.0032, 0.4752], ["S", "4a", 0.0157, 0.3772, 0.0198], ["S", "4a", 0.08, 0.0324, 0.3394], ["S", "4a", 0.2071, 0.2459, 0.8705], ["S", "4a", 0.294, 0.0885, 0.4152], ["S", "4a", 0.3303, 0.5028, 0.8549], ["S", "4a", 0.4389, 0.1965, 0.9873]], "relaxed_in": "r²SCAN", "before_relaxation": {"source": "a guess, made by putting other elements into another crystal's structure, with its cell estimated from like compounds, by learned potentials and a fit to DFT's volumes", "space_group": "Cc", "cell": {"a": 15.352, "b": 8.947, "c": 8.445, "beta": 118.13}, "sites": [["Li", "4a", 0, 0.0902, 0], ["Ra", "4a", 0.1517, 0.3838, 0.4417], ["B", "4a", 0.1948, 0.0379, 0.8756], ["B", "4a", 0.3274, 0.3081, 0.9054], ["B", "4a", 0.4122, 0.0079, 0.4667], ["S", "4a", 0.0124, 0.3702, 0.0057], ["S", "4a", 0.0787, 0.0344, 0.3369], ["S", "4a", 0.2076, 0.2407, 0.8709], ["S", "4a", 0.2919, 0.0923, 0.4039], ["S", "4a", 0.3294, 0.4992, 0.8523], ["S", "4a", 0.4377, 0.1919, 0.986]]}}, "notes_on_the_results": {"notes": ["DFT reaches this structure both by itself and after a learned potential has taken the relaxation's first steps. No distortion of lower symmetry was looked for, except any that an order of spins or orbitals brings, so the crystal may be unstable against one.", "Through its 4 S, Li shares an edge with 1 Ra, and corners with 2 Li (Li–S–Li 127°), 4 Ra and 4 B. Through its 9 S, Ra shares faces with 2 Ra, edges with 1 Li and 4 B, and corners with 4 Li and 5 B. Through its 3 S, B1 shares an edge with 1 Ra, and corners with 2 Li, 2 Ra and 2 B (B–S–B 115°). Through its 3 S, B2 shares edges with 2 Ra, and corners with 1 Li, 1 Ra and 2 B (B–S–B 113 to 115°). Through its 3 S, B3 shares an edge with 1 Ra, and corners with 1 Li, 2 Ra and 2 B (B–S–B 113 to 115°).", "The formation energy is relative to bcc Li, bcc Ra, α-rhombohedral B and orthorhombic S₈.", "The relaxed crystal is itself among the listed phases, one built by analogy with a form of LiBaB₃S₆.", "No moments survive from a start with parallel spins.", "The band gap is indirect, from a point near k = (0, 0.69, 0) to a point near k = (0.52, 0.3, −0.25). The least direct gap lies at a point near k = (0.56, 0.36, −0.36). Here k is in the reciprocal axes of the conventional cell."]}, "run_times": {"relaxation_and_ground_state": ["The learned potential PET-MAD, first guess at the structure, which DFT may not use (22 atoms): 13 s on 4 vCPUs (Intel Xeon).", "r²SCAN single point, 3 runs (22 atoms): from 37 s to 57 s (both of those: 24 k-points, spin-polarised) on 16 vCPUs (Intel Xeon), summing to 2.4 min.", "r²SCAN single point (22 atoms, 16 k-points): 39 s on 4 vCPUs (Intel Xeon).", "r²SCAN relaxation, 2 runs (22 atoms): 43 s (16 k-points, 6 steps) and 97 s (24 k-points, 13 steps) on 16 vCPUs (Intel Xeon).", "r²SCAN single point with band energies, 3 runs (22 atoms, 24 k-points): from 19 s (bands at 47 k-points) to 48 s (bands at 68 k-points) on 16 vCPUs, summing to 1.8 min.", "r²SCAN+SOC single point with band energies (22 atoms, 16 k-points, bands at 14 k-points): 56 s on 16 vCPUs (AMD EPYC).", "Together these used 2.0 vCPU-hours."]}}